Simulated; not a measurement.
{"formula": "Sc2ZnAl3", "space_group": "P6_3/mmc", "property": "relaxed structure and formation energy", "method": {"name": "r²SCAN", "program": "dft", "known_error": "On alloys and other crystals with few anions or none in our tests, it missed measured formation enthalpies by 0.05 eV per atom and volumes by 1.5% on average. Its competing phases and elements may have used any of our builds. Put on one zero, their energies agreed within 0.13 meV per atom in nine of ten, but about one magnetic run in fifty ended in another state."}, "notes": ["A learned potential took the relaxation's first steps, and DFT finished it. No distortion of lower symmetry was looked for, except any that an order of spins or orbitals brings, so the crystal may be unstable against one.", "The hull is built from a list of measured and predicted phases of these elements, in the same method. Most of those were relaxed by a learned potential and then loosely by DFT, which in a few left the potential's cell as it was.", "In our tests the cohesive energies of 22 transition metals missed by 0.4 eV per atom on average, and a compound carries its elements' errors in proportion.", "The states at the Fermi level are averaged over about 0.1 eV.", "The formation energy is relative to hcp Sc (ferromagnetic in r²SCAN, unlike the real metal; the moments lower that metal by about 40 meV per Sc atom), hcp Zn and fcc Al."], "caution": "Some of these results are doubtful; see the notes after them.", "values": {"formation_energy_eV_per_atom": -0.492, "energy_above_hull_meV_per_atom": 17, "cohesive_energy_eV_per_atom": 3.88, "band_gap_eV": 0.0, "states_at_fermi_level_per_eV_per_atom": 0.66, "unenhanced_sommerfeld_coefficient_mJ_per_K2_per_mol_of_atoms": 1.54, "density_g_per_cm3": 3.72, "volume_Å3_per_atom": 17.59, "magnetic_order": "ferromagnetic", "kind_of_order_is_decided_in_this_method": false, "net_moment_μB_per_formula_unit": 0.63, "dimensions_of_bonding": 3, "is_polar": false, "nearest_neighbours_Å": {"Al–Al": 2.62, "Zn–Al": 2.65, "Sc–Sc": 3.08}, "neighbours": {"Sc": "4 Sc (1 at 3.08 and 3 at 3.31 Å), 9 Al (6 at 3.09 and 3 at 3.11 Å) and 3 Zn at 3.15 Å", "Zn": "6 Al at 2.65 Å and 6 Sc at 3.15 Å [icosahedron]", "Al": "4 Al (2 at 2.62 and 2 at 2.73 Å), 2 Zn at 2.65 Å and 6 Sc (4 at 3.09 and 2 at 3.11 Å) [icosahedron]"}, "lowest_mixture_of_other_formulas": [{"formula": "ScAl2", "space_group": "Fd-3m", "share_of_atoms": 0.5, "formation_energy_eV_per_atom": -0.53, "structure_is_from": "the Materials Project"}, {"formula": "ScZnAl", "space_group": "P6_3mc", "share_of_atoms": 0.5, "formation_energy_eV_per_atom": -0.489, "structure_is_from": "our own calculations"}], "energy_above_that_mixture_meV_per_atom": 17}, "structure": {"cell": {"a": 5.351, "c": 8.513}, "sites": [["Sc", "4f", "1/3", "2/3", 0.0691], ["Zn", "2a", 0, 0, 0], ["Al", "6h", 0.8297, 0.6594, 0.25]], "relaxed_in": "r²SCAN", "before_relaxation": {"source": "a calculated one from the Alexandria database", "space_group": "P6_3/mmc", "cell": {"a": 5.36, "c": 8.606}, "sites": [["Sc", "4f", "1/3", "2/3", 0.0707], ["Zn", "2a", 0, 0, 0], ["Al", "6h", 0.8299, 0.6598, 0.25]]}}, "notes_on_the_results": {"notes": ["Another structure of this formula, one built by analogy with a form of Zr₂ZnAl₃, in space group R-3m, lies 15 meV per atom below the crystal. That structure has a formation energy of −0.508 eV per atom and 17.6 Å³ per atom, and is listed with 6 atoms in its primitive cell. On its own mesh of k-points, that structure's gap is zero in r²SCAN.", "The magnetic order is undecided, since the lowest states are too close to rank with confidence. DFT often gives a metal weak moments that the real one lacks, so this one's may not be real."]}, "run_times": {"relaxation_and_ground_state": ["The learned potential PET-MAD, first guess at the structure, which DFT may not use (12 atoms): 13 s on 4 vCPUs (AMD EPYC).", "r²SCAN single point, 6 runs (12 atoms): from 12 s (75 k-points, spin-polarised) to 96 s (320 k-points, spin-polarised, light settings) on 4 vCPUs, summing to 4.1 min.", "r²SCAN single point, 7 runs (spin-polarised): from 11 s (12 atoms, 486 k-points) to 18 s (24 atoms, 160 k-points, light settings) on 16 vCPUs (AMD EPYC), summing to 99 s.", "r²SCAN relaxation, 2 runs (12 atoms): 9 s (486 k-points, 4 steps) and 15 s (245 k-points, spin-polarised, 5 steps) on 16 vCPUs.", "r²SCAN single point with band energies (12 atoms, 486 k-points, bands at 95 k-points, spin-polarised): 13 s on 16 vCPUs (AMD EPYC).", "Together these used 54 vCPU-minutes."]}}